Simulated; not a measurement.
{"material": "Cmcm HfTe₅(010) on Fddd TiSi₂(111)", "family": "joints between two conductors", "design": {"substrate": "TiSi2", "film": "HfTe5", "fit": 1}, "method": "One abrupt interface between two stoichiometric slabs in vacuum, at 0 K, with the film strained to the substrate. Indices are on the axes of each space group's standard setting. Each crystal was relaxed beforehand in r²SCAN+rVV10 in VASP. The learned potential PET-MAD ranked its faces and endings, and with D3 chose the arrangement, and but for magnetic metals and some other magnets set the film's thinning and inner displacements and each slab's far face, which DFT holds as they are. r²SCAN+rVV10 in our DFT code (PAW, 480 eV, dipole correction) relaxed up to 6 Å on each side of the interface, and the same atoms of each slab alone, for up to three pairs of endings. The values are those of the pair with the highest work of separation less the cost of its two cuts, which is the potential's less what the bare slabs gain in DFT.", "check_against_measurements": {"summary": "The works were compared with published values for 30 pairs. The 6 pairs of solid elements, whose values rest on estimated surface energies, were 0.27 J/m² off (root mean square), but the 24 of a metal on a carbide, nitride or boride, mostly measured as liquid drops and then raised by 28% (the median by which the solid metals' calculated surface energies exceed their liquids' measured surface tensions), were 1.3 J/m² too high on average, and their differences hardly beat predicting none (1.15 against 1.26 J/m²). The work functions of 41 faces, nearly all of elements, were 0.31 eV off, and 0.11 eV too low on average. Works between other compounds, and the distance, are unchecked. About a fifth of the library was added after this comparison: most of its magnets, ordered alloys and semimetals, every crystal of over 24 atoms, and those with Pr, Nd or a noble gas.", "properties": {"work of separation": {"bar": "missed, with an error in a change of 1.18 J/m², against a bar of 0.45 and 1.44 for predicting no change", "least_change_taken_as_resolved": "1.45 J/m²"}, "contact potential": {"bar": "missed, with an error in a change of 0.41 eV, against a bar of 0.30 and 0.82 for predicting no change", "least_change_taken_as_resolved": "0.45 eV"}}}, "warnings": ["Nothing tests how far the two crystals would react in time, or whether this interface could be grown. Other faces, endings or oxygen contents can give very different values."], "caution": "Some of these results are doubtful; see the notes after them.", "substrate": {"formula": "TiSi2", "space_group": "Fddd", "lattice_lengths_A": [4.777, 8.226, 8.508], "face": "(111)", "cells_in_the_ending": 1, "outer_planes_before_relaxing": "Si, Si at 0.9 Å, Ti at 1.3 Å, Ti at 2.2 Å (the cut goes through a plane of Si₂, and leaves it partly filled, with Si)", "on_the_relaxed_bare_face": "each element's outermost atom lies at a depth of 0.0 Å for Si and 1.0 Å for Ti", "bare_work_function_eV": 4.58}, "film": {"formula": "HfTe5", "space_group": "Cmcm", "lattice_lengths_A": [3.994, 14.745, 13.71], "face": "(010)", "cells_in_the_ending": 1, "outer_planes_before_relaxing": "Te₂, HfTe at 1.5 Å, Te₂ at 2.1 Å", "on_the_relaxed_bare_face": "each element's outermost atom lies at a depth of 0.0 Å for Te and 1.7 Å for Hf", "note": "The lattice lengths are the unstrained crystal's, and the bare levels the strained film's.", "bare_work_function_eV": 4.42}, "fit": "3 cells of HfTe₅(010) on 7 of TiSi₂(111), with [100] along [3-1-2], in 157.5 Å² and 240 atoms; the film is strained by −0.9% and −3.3% in the plane and +1.3% along its normal", "values": {"work_of_separation_J_per_m2": 0.38, "shortest_distance_across_A": 2.55, "contact_potential_eV": -0.16}, "standard_errors": {"contact_potential_eV": 0.13}, "definitions": {"work_of_separation_J_per_m2": "The energy to part the interface into two relaxed slabs, with the film still strained.", "shortest_distance_across_A": "The shortest distance between an atom of the substrate and one of the film.", "contact_potential_eV": "The film's work function less the substrate's, on the bare faces that join.", "standard_errors": "Rough allowances for tied endings, a field in a slab, charge in r²SCAN's bands or a semimetal's gap on the k-mesh. They aren't statistical, and leave out the method's own error."}, "search": ["the learned potential PET-MAD, with D3's dispersion, relaxed 32 placings, and has a work of separation of 0.57 J/m² for this one", "TiSi₂ ends, before relaxing and in one cell of its face, in Si, Si at 0.9 Å, Ti at 1.3 Å, Ti at 2.2 Å (the cut goes through a plane of Si₂, and leaves it partly filled, with Si)", "HfTe₅ ends, before relaxing and in one cell of its face, in Te₂, HfTe at 1.5 Å, Te₂ at 2.1 Å"], "other_endings": [], "bonding": "shortest distance across 2.55 Å (Te–Si, the film's atom first); contacts within 1.17 times their covalent radii and 0.7 Å of both atoms' shortest: Te–Si 3.8 per nm² at 2.55–2.83 Å, Te–Ti 3.2 per nm² at 2.74–3.30 Å", "structure": {"cell_A": [[7.156, 9.458, 0.0], [-13.07, 4.729, 0.0], [0.0, 0.0, 43.2]], "symbols": "Si Si Ti Ti Si Si Si Si Ti Ti Si Si Si Si Ti Ti Si Si Si Si Ti Ti Si Si Si Si Ti Ti Si Si Si Si Ti Ti Si Si Si Si Ti Ti Si Si Si Si Ti Ti Si Si Si Si Ti Ti Si Si Si Si Ti Ti Si Si Si Si Ti Ti Si Si Si Si Ti Ti Si Si Si Si Ti Ti Si Si Si Si Ti Ti Si Si Si Si Ti Ti Si Si Si Si Ti Ti Si Si Si Si Ti Ti Si Si Si Si Ti Ti Si Si Si Si Ti Ti Si Si Si Si Ti Ti Si Si Si Si Ti Ti Si Si Si Si Ti Ti Si Si Si Si Ti Ti Si Si Si Si Ti Ti Si Si Si Si Ti Ti Si Si Si Si Ti Ti Si Si Si Si Ti Ti Si Si Si Si Ti Ti Si Si Te Te Te Hf Te Te Te Te Hf Te Te Te Te Te Te Hf Te Te Te Te Hf Te Te Te Te Te Te Hf Te Te Te Te Hf Te Te Te Te Te Te Hf Te Te Te Te Hf Te Te Te Te Te Te Hf Te Te Te Te Hf Te Te Te Te Te Te Hf Te Te Te Te Hf Te Te Te", "substrate_atoms": 168, "positions_from_the_learned_potential_A": [[-5.92, 3.97, 7.36], [-3.42, 6.76, 7.94], [-7.05, 9.04, 8.28], [-5.88, 6.27, 9.08], [-4.63, 8.48, 9.69], [-3.47, 5.67, 10.42], [-7.1, 7.9, 10.7], [-5.94, 5.14, 11.67], [-4.68, 7.31, 11.98], [-7.07, 9.24, 12.89], [-7.05, 6.72, 13.21], [-4.67, 8.63, 14.14], [-4.74, 6.13, 14.42], [-7.11, 8.04, 15.35], [-7.09, 5.52, 15.67], [-4.72, 7.45, 16.59], [-4.67, 4.91, 16.91], [-7.05, 6.88, 17.87], [-5.94, 9.11, 18.11], [-4.74, 6.31, 18.95], [-3.54, 8.53, 19.51], [-7.13, 5.66, 20.29], [-5.95, 7.86, 20.51], [-4.84, 5.7, 21.36], [-4.72, 8.7, 7.36], [-2.22, 11.49, 7.94], [-5.85, 13.77, 8.28], [-4.68, 11.0, 9.08], [-3.43, 13.21, 9.69], [-2.27, 10.4, 10.42], [-5.9, 12.63, 10.7], [-4.74, 9.87, 11.67], [-3.48, 12.04, 11.98], [-5.87, 13.97, 12.89], [-5.85, 11.45, 13.21], [-10.63, 3.9, 14.14], [-3.54, 10.86, 14.42], [-5.91, 12.77, 15.35], [-5.89, 10.25, 15.67], [-3.52, 12.18, 16.58], [-3.49, 9.63, 16.86], [-5.88, 11.6, 17.87], [-11.9, 4.36, 18.13], [-3.57, 11.01, 18.84], [-9.49, 3.74, 19.51], [-5.92, 10.39, 20.29], [-4.8, 12.69, 20.58], [-3.51, 10.81, 21.17], [-1.16, 3.97, 7.36], [1.33, 6.76, 7.94], [-2.3, 9.04, 8.28], [-1.12, 6.27, 9.08], [0.12, 8.48, 9.69], [1.29, 5.67, 10.42], [-2.34, 7.9, 10.7], [-1.18, 5.14, 11.67], [0.07, 7.31, 11.98], [-2.32, 9.24, 12.89], [-2.3, 6.72, 13.21], [0.08, 8.63, 14.14], [0.02, 6.13, 14.42], [-2.36, 8.04, 15.35], [-2.34, 5.52, 15.67], [0.03, 7.44, 16.57], [0.07, 4.88, 16.85], [-2.31, 6.9, 17.88], [-1.2, 9.14, 18.05], [0.1, 6.24, 18.8], [1.23, 8.48, 19.41], [-2.43, 5.65, 20.39], [-1.18, 7.9, 20.29], [-0.01, 5.98, 21.15], [0.04, 8.7, 7.36], [-4.62, 2.03, 7.94], [-8.25, 4.31, 8.28], [0.08, 11.0, 9.08], [-5.83, 3.76, 9.69], [2.49, 10.4, 10.42], [-8.29, 3.17, 10.7], [0.02, 9.87, 11.67], [-5.88, 2.58, 11.98], [-8.27, 4.51, 12.89], [-1.1, 11.45, 13.21], [-5.87, 3.9, 14.14], [1.22, 10.86, 14.42], [-8.31, 3.32, 15.35], [-1.14, 10.25, 15.67], [-5.91, 2.73, 16.58], [1.28, 9.62, 16.85], [-1.11, 11.63, 17.86], [-7.16, 4.41, 18.09], [1.25, 10.99, 18.81], [-4.73, 3.76, 19.43], [-1.13, 10.38, 20.27], [-7.12, 3.15, 20.48], [1.23, 10.6, 21.13], [-10.68, 3.97, 7.36], [-8.18, 6.76, 7.94], [1.26, 4.31, 8.28], [-10.63, 6.27, 9.08], [-9.39, 8.48, 9.69], [-8.22, 5.67, 10.42], [1.22, 3.17, 10.7], [-10.7, 5.14, 11.67], [-9.44, 7.31, 11.98], [1.24, 4.51, 12.89], [1.26, 1.99, 13.21], [-9.43, 8.63, 14.14], [-9.49, 6.13, 14.42], [1.2, 3.32, 15.35], [-11.85, 5.52, 15.67], [-9.48, 7.44, 16.59], [-9.44, 4.9, 16.89], [1.26, 2.13, 17.87], [2.38, 4.36, 18.12], [-9.51, 6.26, 18.89], [-8.29, 8.47, 19.5], [-11.86, 5.69, 20.29], [2.34, 3.21, 20.6], [-9.46, 6.03, 21.26], [-9.48, 8.7, 7.36], [-6.98, 11.49, 7.94], [2.46, 9.04, 8.28], [3.64, 6.27, 9.08], [4.88, 8.48, 9.69], [-7.03, 10.4, 10.42], [2.42, 7.9, 10.7], [3.57, 5.14, 11.67], [4.83, 7.31, 11.98], [2.44, 9.24, 12.89], [2.46, 6.72, 13.21], [4.84, 8.63, 14.14], [-8.29, 10.86, 14.42], [2.4, 8.04, 15.35], [2.42, 5.52, 15.67], [4.79, 7.44, 16.59], [-8.24, 9.62, 16.89], [2.47, 6.86, 17.86], [3.56, 9.1, 18.1], [-8.31, 10.97, 18.89], [5.97, 8.46, 19.48], [2.38, 5.67, 20.27], [3.55, 7.89, 20.52], [-8.27, 10.72, 21.26], [4.79, 8.7, 7.36], [0.13, 2.03, 7.94], [-3.5, 4.31, 8.28], [-2.32, 1.54, 9.08], [-1.08, 3.76, 9.69], [0.09, 0.94, 10.42], [-3.54, 3.17, 10.7], [4.77, 9.87, 11.67], [-1.13, 2.58, 11.98], [-3.52, 4.51, 12.89], [-3.49, 1.99, 13.21], [-1.12, 3.9, 14.14], [-1.18, 1.4, 14.42], [-3.56, 3.32, 15.35], [3.62, 10.25, 15.67], [-1.17, 2.71, 16.6], [6.04, 9.61, 16.88], [-3.47, 2.14, 17.87], [-2.4, 4.42, 18.11], [-1.14, 1.49, 18.88], [0.03, 3.75, 19.47], [3.61, 10.36, 20.31], [-2.42, 3.15, 20.46], [-1.12, 1.24, 21.23], [-9.53, 4.57, 35.84], [-11.74, 6.22, 35.84], [-4.11, 3.03, 34.48], [-4.67, 13.28, 34.15], [-0.92, 3.15, 33.79], [-4.9, 6.05, 33.8], [-0.73, 0.54, 32.56], [-2.7, 11.83, 32.56], [-2.91, 4.6, 32.23], [-10.64, 5.4, 31.91], [-2.83, 7.01, 30.55], [-0.62, 5.34, 30.55], [-3.58, 12.45, 28.42], [-5.78, 14.11, 28.41], [-2.78, 4.56, 26.98], [-10.64, 5.39, 26.73], [0.34, 4.62, 26.27], [-3.66, 7.62, 26.41], [0.57, 2.06, 24.96], [-8.67, 3.84, 25.28], [-1.65, 6.26, 24.86], [-9.31, 6.87, 24.49], [-3.38, 7.45, 22.51], [-2.05, 4.03, 23.11], [-4.76, 10.87, 35.84], [-6.97, 12.53, 35.84], [0.66, 9.33, 34.48], [-7.06, 10.12, 34.15], [3.85, 9.46, 33.79], [-7.28, 2.9, 33.8], [4.04, 6.84, 32.56], [-5.08, 8.67, 32.56], [1.86, 10.91, 32.23], [-5.87, 11.7, 31.91], [-5.21, 3.86, 30.55], [-3.0, 2.19, 30.55], [-5.96, 9.3, 28.42], [-8.17, 10.96, 28.41], [1.99, 10.88, 27.02], [-5.86, 11.7, 26.73], [-2.05, 1.55, 26.14], [-6.09, 4.49, 26.52], [5.35, 8.36, 24.96], [-3.89, 10.24, 25.23], [-4.18, 3.14, 24.85], [-4.56, 13.2, 24.43], [-6.25, 4.19, 22.9], [2.84, 10.25, 23.2], [-7.15, 7.72, 35.84], [-9.36, 9.38, 35.84], [-1.73, 6.18, 34.48], [-9.44, 6.97, 34.15], [1.47, 6.31, 33.79], [-2.51, 9.2, 33.8], [1.65, 3.69, 32.56], [-7.47, 5.52, 32.56], [-0.53, 7.76, 32.23], [-8.26, 8.55, 31.91], [-0.44, 10.16, 30.55], [1.77, 8.5, 30.55], [-8.35, 6.14, 28.42], [-10.55, 7.81, 28.41], [-0.4, 7.67, 27.1], [-8.2, 8.52, 26.77], [2.8, 7.81, 26.29], [-1.3, 10.73, 26.58], [2.99, 5.16, 25.1], [-6.25, 7.06, 25.19], [0.68, 9.31, 24.97], [-6.94, 10.03, 24.45], [-1.17, 10.02, 22.98], [0.73, 6.9, 23.41]], "relaxed_positions_A": [[-5.92, 3.97, 7.36], [-3.42, 6.76, 7.94], [-7.05, 9.04, 8.28], [-5.88, 6.27, 9.08], [-4.63, 8.48, 9.69], [-3.47, 5.67, 10.42], [-7.1, 7.9, 10.7], [-5.94, 5.14, 11.67], [-4.68, 7.31, 11.98], [-7.07, 9.24, 12.89], [-7.05, 6.72, 13.21], [-4.67, 8.63, 14.14], [-4.74, 6.13, 14.42], [-7.11, 8.04, 15.35], [-7.09, 5.52, 15.67], [-4.73, 7.45, 16.6], [-4.68, 4.91, 16.91], [-7.06, 6.89, 17.86], [-5.94, 9.09, 18.12], [-4.73, 6.28, 18.98], [-3.57, 8.51, 19.52], [-7.16, 5.64, 20.32], [-5.95, 7.84, 20.52], [-4.84, 5.71, 21.4], [-4.72, 8.7, 7.36], [-2.22, 11.49, 7.94], [-5.85, 13.77, 8.28], [-4.68, 11.0, 9.08], [-3.43, 13.21, 9.69], [-2.27, 10.4, 10.42], [-5.9, 12.63, 10.7], [-4.74, 9.87, 11.67], [-3.48, 12.04, 11.98], [-5.87, 13.97, 12.89], [-5.85, 11.45, 13.21], [-10.63, 3.9, 14.14], [-3.54, 10.86, 14.42], [-5.91, 12.77, 15.35], [-5.89, 10.25, 15.67], [-3.53, 12.17, 16.6], [-3.49, 9.63, 16.87], [-5.89, 11.6, 17.86], [-11.9, 4.34, 18.15], [-3.59, 10.99, 18.86], [-9.53, 3.73, 19.53], [-5.94, 10.37, 20.29], [-4.8, 12.69, 20.62], [-3.51, 10.8, 21.17], [-1.16, 3.97, 7.36], [1.33, 6.76, 7.94], [-2.3, 9.04, 8.28], [-1.12, 6.27, 9.08], [0.12, 8.48, 9.69], [1.29, 5.67, 10.42], [-2.34, 7.9, 10.7], [-1.18, 5.14, 11.67], [0.07, 7.31, 11.98], [-2.32, 9.24, 12.89], [-2.3, 6.72, 13.21], [0.08, 8.63, 14.14], [0.02, 6.13, 14.42], [-2.36, 8.04, 15.35], [-2.34, 5.52, 15.67], [0.01, 7.44, 16.58], [0.06, 4.89, 16.84], [-2.32, 6.91, 17.88], [-1.18, 9.12, 18.1], [0.05, 6.22, 18.83], [1.21, 8.46, 19.47], [-2.38, 5.67, 20.43], [-1.18, 7.92, 20.41], [0.08, 6.07, 21.19], [0.04, 8.7, 7.36], [-4.62, 2.03, 7.94], [-8.25, 4.31, 8.28], [0.08, 11.0, 9.08], [-5.83, 3.76, 9.69], [2.49, 10.4, 10.42], [-8.29, 3.17, 10.7], [0.02, 9.87, 11.67], [-5.88, 2.58, 11.98], [-8.27, 4.51, 12.89], [-1.1, 11.45, 13.21], [-5.87, 3.9, 14.14], [1.22, 10.86, 14.42], [-8.31, 3.32, 15.35], [-1.14, 10.25, 15.67], [-5.93, 2.73, 16.6], [1.26, 9.63, 16.86], [-1.12, 11.64, 17.86], [-7.14, 4.4, 18.11], [1.29, 10.97, 18.86], [-4.73, 3.75, 19.5], [-1.13, 10.36, 20.36], [-7.13, 3.13, 20.48], [1.26, 10.63, 21.19], [-10.68, 3.97, 7.36], [-8.18, 6.76, 7.94], [1.26, 4.31, 8.28], [-10.63, 6.27, 9.08], [-9.39, 8.48, 9.69], [-8.22, 5.67, 10.42], [1.22, 3.17, 10.7], [-10.7, 5.14, 11.67], [-9.44, 7.31, 11.98], [1.24, 4.51, 12.89], [1.26, 1.99, 13.21], [-9.43, 8.63, 14.14], [-9.49, 6.13, 14.42], [1.2, 3.32, 15.35], [-11.85, 5.52, 15.67], [-9.5, 7.44, 16.6], [-9.44, 4.9, 16.9], [1.24, 2.13, 17.87], [2.38, 4.32, 18.14], [-9.51, 6.26, 18.93], [-8.3, 8.46, 19.51], [-11.86, 5.68, 20.28], [2.35, 3.2, 20.64], [-9.46, 6.0, 21.3], [-9.48, 8.7, 7.36], [-6.98, 11.49, 7.94], [2.46, 9.04, 8.28], [3.64, 6.27, 9.08], [4.88, 8.48, 9.69], [-7.03, 10.4, 10.42], [2.42, 7.9, 10.7], [3.57, 5.14, 11.67], [4.83, 7.31, 11.98], [2.44, 9.24, 12.89], [2.46, 6.72, 13.21], [4.84, 8.63, 14.14], [-8.29, 10.86, 14.42], [2.4, 8.04, 15.35], [2.42, 5.52, 15.67], [4.78, 7.44, 16.6], [-8.25, 9.62, 16.89], [2.45, 6.86, 17.86], [3.56, 9.08, 18.14], [-8.31, 10.97, 18.91], [5.95, 8.46, 19.51], [2.4, 5.65, 20.27], [3.53, 7.89, 20.57], [-8.25, 10.74, 21.27], [4.79, 8.7, 7.36], [0.13, 2.03, 7.94], [-3.5, 4.31, 8.28], [-2.32, 1.54, 9.08], [-1.08, 3.76, 9.69], [0.09, 0.94, 10.42], [-3.54, 3.17, 10.7], [4.77, 9.87, 11.67], [-1.13, 2.58, 11.98], [-3.52, 4.51, 12.89], [-3.49, 1.99, 13.21], [-1.12, 3.9, 14.14], [-1.18, 1.4, 14.42], [-3.56, 3.32, 15.35], [3.62, 10.25, 15.67], [-1.18, 2.72, 16.61], [6.02, 9.62, 16.89], [-3.49, 2.15, 17.88], [-2.41, 4.41, 18.15], [-1.16, 1.5, 18.91], [0.03, 3.74, 19.55], [3.62, 10.35, 20.33], [-2.41, 3.16, 20.54], [-1.09, 1.27, 21.26], [-9.51, 4.54, 35.98], [-11.72, 6.2, 35.98], [-4.09, 3.0, 34.62], [-4.65, 13.25, 34.3], [-0.89, 3.13, 33.93], [-4.87, 6.02, 33.94], [-0.71, 0.51, 32.7], [-2.67, 11.8, 32.7], [-2.89, 4.58, 32.37], [-10.62, 5.37, 32.05], [-2.8, 6.98, 30.69], [-0.6, 5.32, 30.69], [-3.55, 12.42, 28.56], [-5.76, 14.08, 28.55], [-2.76, 4.51, 27.12], [-10.62, 5.36, 26.89], [0.32, 4.61, 26.41], [-3.66, 7.58, 26.54], [0.56, 2.05, 25.14], [-8.68, 3.81, 25.39], [-1.69, 6.2, 24.96], [-9.31, 6.88, 24.62], [-3.36, 7.35, 22.69], [-2.01, 3.96, 23.23], [-4.74, 10.84, 35.98], [-6.95, 12.5, 35.98], [0.68, 9.31, 34.62], [-7.04, 10.1, 34.3], [3.88, 9.43, 33.93], [-7.26, 2.87, 33.94], [4.06, 6.81, 32.7], [-5.06, 8.65, 32.7], [1.88, 10.88, 32.37], [-5.85, 11.67, 32.05], [-5.19, 3.83, 30.69], [-2.98, 2.16, 30.69], [-5.94, 9.27, 28.56], [-8.14, 10.93, 28.55], [2.01, 10.87, 27.15], [-5.84, 11.67, 26.89], [-2.06, 1.51, 26.29], [-6.06, 4.43, 26.6], [5.33, 8.33, 25.15], [-3.89, 10.19, 25.35], [-4.14, 3.08, 24.93], [-4.53, 13.18, 24.59], [-6.15, 4.13, 22.93], [2.88, 10.17, 23.29], [-7.12, 7.69, 35.98], [-9.33, 9.35, 35.98], [-1.7, 6.15, 34.62], [-9.42, 6.94, 34.3], [1.49, 6.28, 33.93], [-2.49, 9.18, 33.94], [1.68, 3.66, 32.7], [-7.44, 5.49, 32.7], [-0.5, 7.73, 32.37], [-8.23, 8.52, 32.05], [-0.42, 10.14, 30.69], [1.79, 8.47, 30.69], [-8.32, 6.12, 28.56], [-10.53, 7.78, 28.55], [-0.39, 7.67, 27.21], [-8.19, 8.5, 26.92], [2.77, 7.79, 26.43], [-1.29, 10.71, 26.68], [2.98, 5.15, 25.26], [-6.26, 7.01, 25.32], [0.69, 9.32, 25.03], [-6.89, 10.01, 24.6], [-1.15, 10.08, 23.09], [0.68, 6.89, 23.56]], "largest_force_eV_per_A": 0.035}, "notes_on_the_results": {"warnings": ["HfTe₅ has few states at its Fermi level, which its faces, strain or doping can therefore move, and it's calculated without spin–orbit coupling. On this k-mesh its slab shows a gap of 0.27 eV, within which that level is unsure, and the standard errors allow half of it.", "The joined cell has rearranged, moving an atom of Te in HfTe₅ by 2.1 Å, and another search could end elsewhere."]}, "run_times": ["structure search with the learned potential PET-MAD and D3 (240 atoms): 461 s on 16 vCPUs (AMD EPYC).", "r²SCAN+rVV10 relaxation of a slab in our DFT code, 3 runs (72 to 240 atoms): 146 to 931 s each on 16 vCPUs (AMD EPYC, Intel Xeon).", "r²SCAN+rVV10 single point of a slab in our DFT code (240 atoms): 776 s on 60 vCPUs (AMD EPYC).", "r²SCAN+rVV10 single point of a slab in our DFT code, 2 runs (72 to 168 atoms): 104 to 286 s each on 16 vCPUs (AMD EPYC, Intel Xeon)."]}